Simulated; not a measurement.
{"formula": "Cs2PuBr4Cl2", "space_group": "C2/m", "property": "orbital make-up of the electronic states", "method": {"name": "r²SCAN+U (U = 1 eV on Pu), with Löwdin's projections of the states", "program": "dft", "known_error": "We haven't tested it with a U on an f shell, and without a U another choice of orbitals often changes a share by 10 to 60% of itself, and typically moves a centre by 0.1 eV, or by 0.3 for an early metal's d and 0.7 for a metal's p."}, "notes": ["The DFT code projects the states on free atoms' orbitals, made orthogonal by Löwdin's method, and our own script averages over energy, so counts and shares are approximate.", "A shell's centre is the mean energy of the middle 80% of its filled states, over all its element's atoms, and its marks are the means around their 10% and 90% points. Its count includes its share of the bonds, so a formally empty shell has one too.", "Energies are from the valence-band top, and states are counted down to −12 eV, or −17 for Cs 5p, Pu 6d, Br 4p and Cl 3p. A shell may have gaps between its marks, so its centre is a mean and needn't be a level. Weight in a distant band can pull a mark far out, and the centre too.", "The U lowers the filled states of the shell that it acts on and raises the empty ones, so these figures depend on its size.", "In reality the 5f states of Pu are much changed by spin–orbit coupling and by correlation, which are left out, so their figures are only a rough guide.", "The shares of the highest filled and the lowest empty state are means over any states that are degenerate with them. Those within 0.3 eV can differ, since a flatter band nearby can outweigh that state.", "The rest of the states lies in shells that aren't named, such as most elements' outer s, or in no orbital, as between the atoms. Most metals' empty p shells aren't projected on, so their neighbours' counts and shares take in part of that weight.", "The empty d shell of Cs isn't projected on, so the other atoms' shares take in part of that weight.", "The d shell of Pu is wide enough to take in part of the neighbours' states, so its weight in the filled states can be too high.", "These states are calculated without spin–orbit coupling, which would split Br 4p and Cs 5p.", "The remaining notes are on the crystal's structure and ground state.", "r²SCAN+U can choose the wrong magnetic order, or give one to a crystal that really has none."], "caution": "The crystal's structure or ground state is in some doubt; see the notes after the results.", "values": {"filled_shells": {"Cs 5p": {"electrons_per_atom": 6.0, "centre_eV": -6.47, "lower_mark_eV": -6.5, "upper_mark_eV": -6.4}, "Pu 6d": {"electrons_per_atom": 2.3, "centre_eV": null, "lower_mark_eV": null, "upper_mark_eV": -1.4}, "Pu 5f": {"electrons_per_atom": 4.9, "centre_eV": -1.63, "lower_mark_eV": -2.2, "upper_mark_eV": -0.3}, "Br 4p": {"electrons_per_atom": 5.4, "centre_eV": -1.02, "lower_mark_eV": -2.1, "upper_mark_eV": -0.2}, "Cl 3p": {"electrons_per_atom": 5.4, "centre_eV": -1.57, "lower_mark_eV": -2.6, "upper_mark_eV": -0.5}}, "shares_within_0.3_eV_of_the_valence_band_top_percent": {"Br 4p": 76, "Cl 3p": 12, "Pu 5f": 10, "the rest": 1}, "shares_within_0.3_eV_of_the_conduction_band_bottom_percent": {"Pu 5f": 83, "Br 4p": 11, "Cl 3p": 4, "the rest": 2}, "shares_of_the_highest_filled_state_percent": {"Br 4p": 90, "Cl 3p": 6, "Pu 5f": 3, "the rest": 1}, "shares_of_the_lowest_empty_state_percent": {"Pu 5f": 92, "Br 4p": 5, "Cl 3p": 2, "the rest": 1}}, "structure": {"cell": {"a": 13.438, "b": 7.773, "c": 6.321, "beta": 91.11}, "sites": [["Cs", "4i", 0.3306, 0, 0.7418], ["Pu", "2a", 0, 0, 0], ["Br", "8j", 0.0884, 0.2522, 0.7581], ["Cl", "4i", 0.1628, 0, 0.2281]], "relaxed_in": "r²SCAN+U (U = 1 eV on Pu)", "starting_structure": "a calculated one from the Alexandria database"}, "ground_state": {"method": "r²SCAN+U", "program": "dft", "energy_above_hull_meV_per_atom": 8, "magnetic_order": "antiferromagnetic"}, "notes_on_the_results": {"notes": ["Part of Pu 6d lies far down, among the s bands, which pull its lower mark down to −13.5 eV, and can pull its centre too, which comes out at −4.23 eV, so neither is given as a value.", "The highest energy at which Cs 5p holds most of the states is −6.42 eV, and the next band begins 3.50 eV above that.", "The remaining notes are on the crystal's structure and ground state.", "The ground state's moments on plutonium are the spins alone, without the orbital moments that spin–orbit coupling brings. The real moments on plutonium, and their order, may be quite different, or they may vanish.", "The electrons with a U may settle in several states, and this is the lowest that a search found in this cell."]}, "run_times": {"this_property": ["r²SCAN+U single point with density of states (18 atoms, 48 k-points, 315-point k-mesh for the density of states, spin-polarised): 2.8 min on 16 vCPUs (Intel Xeon)."]}}